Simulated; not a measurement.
{"formula": "NaNb13O33", "space_group": "C2/m", "property": "orbital make-up of the electronic states", "method": {"name": "r²SCAN, with Löwdin's projections of the states", "program": "our DFT code", "known_error": "In our tests on 61 crystals, our DFT code and VASP agreed within 0.05 eV on a centre and 1 point on a share nine times in ten, but another choice of orbitals often changes a share by 10 to 60% of itself, and typically moves a centre by 0.1 eV, or by 0.3 for an early metal's d and 0.7 for a metal's p."}, "notes": ["Our DFT code projects the states on free atoms' orbitals, made orthogonal by Löwdin's method, and our own script averages over energy, so counts and shares are approximate.", "A shell's centre is the mean energy of the middle 80% of its filled states, over all its element's atoms, and its marks are the means around their 10% and 90% points. Its count includes its share of the bonds, so a formally empty shell has one too.", "What a shell has below the lowest energy that is counted, as in the 2s bands of N, O and F, is left out, so its count can be short.", "Energies are from the valence-band top, and states are counted down to −12 eV. A shell may have gaps between its marks, so its centre is a mean and needn't be a level. Weight in a distant band can pull a mark far out, and the centre too.", "The shares of the highest filled and the lowest empty state are means over any states that are degenerate with them. Those within 0.3 eV can differ, since a flatter band nearby can outweigh that state.", "The rest of the states lies in shells that aren't named, such as most elements' outer s, or in no orbital, as between the atoms. Most metals' empty p shells aren't projected on, so their neighbours' counts and shares take in part of that weight.", "The remaining notes are on the crystal's structure and ground state.", "The gap in r²SCAN is typically 20 to 30% too narrow, by our tests."], "structure": {"cell": {"a": 22.539, "b": 3.815, "c": 15.443, "beta": 91.57}, "sites": [["Na", "2a", 0, 0, 0], ["Nb", "2d", 0, 0.5, 0.5], ["Nb", "4i", 0.208, 0, 0.1262], ["Nb", "4i", 0.2756, 0, 0.3627], ["Nb", "4i", 0.3445, 0, 0.5948], ["Nb", "4i", 0.3634, 0, 0.0313], ["Nb", "4i", 0.4129, 0, 0.8237], ["Nb", "4i", 0.4299, 0, 0.2711], ["O", "2c", 0, 0, 0.5], ["O", "4i", 0.0706, 0, 0.747], ["O", "4i", 0.1102, 0, 0.1636], ["O", "4i", 0.1527, 0, 0.9971], ["O", "4i", 0.1798, 0, 0.4004], ["O", "4i", 0.233, 0, 0.2359], ["O", "4i", 0.249, 0, 0.6375], ["O", "4i", 0.2775, 0, 0.0691], ["O", "4i", 0.3047, 0, 0.4736], ["O", "4i", 0.3181, 0, 0.8884], ["O", "4i", 0.3469, 0, 0.3053], ["O", "4i", 0.371, 0, 0.7127], ["O", "4i", 0.4009, 0, 0.1331], ["O", "4i", 0.4178, 0, 0.5482], ["O", "4i", 0.4311, 0, 0.9543], ["O", "4i", 0.4653, 0, 0.3799], ["O", "4i", 0.488, 0, 0.7906]], "relaxed_in": "r²SCAN", "starting_structure": "a calculated one from the Materials Project"}, "values": {"filled_shells": {"Nb 4d": {"electrons_per_atom": 2.5, "centre_eV": -3.92, "lower_mark_eV": -5.5, "upper_mark_eV": -2.0}, "O 2p": {"electrons_per_atom": 4.8, "centre_eV": -2.64, "lower_mark_eV": -5.0, "upper_mark_eV": -0.9}}, "shares_within_0.3_eV_of_the_valence_band_top_percent": {"O 2p": 98, "Nb 4d": 1, "the rest": 1}, "shares_within_0.3_eV_of_the_conduction_band_bottom_percent": {"Nb 4d": 95, "O 2p": 4, "the rest": 1}, "shares_of_the_highest_filled_state_percent": {"O 2p": 98, "Nb 4d": 1, "the rest": 1}, "shares_of_the_lowest_empty_state_percent": {"Nb 4d": 98, "O 2p": 1}}, "ground_state": {"method": "r²SCAN", "program": "our DFT code", "energy_above_hull_meV_per_atom": 8, "magnetic_order": "none"}, "run_times": {"this_property": ["Our DFT code, r²SCAN single point with density of states (47 atoms, 147 k-points, 900-point k-mesh for the density of states): 5.9 min on 16 vCPUs (AMD EPYC)."]}}